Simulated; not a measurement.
{"step": "N–H + H′₂ → N–H′ + HH′", "site": "a dangling bond on N, backed by two Si", "place": "3.3 Å into the amorphous Si₃N₄ from interface 1, the metal face, (0001), of Al₀.₂₅Ga₀.₇₅N under Si₃N₄", "stack": "Si₃N₄ on the polar faces of Al₀.₂₅Ga₀.₇₅N", "series": ["the step X–H + H′₂ → X–H′ + HH′ (X is the site's own atom), at the dangling bonds in a stack of Si₃N₄ on the polar faces of Al₀.₂₅Ga₀.₇₅N"], "model": "The clean cell has 292 atoms and is 11.5 × 11.5 Å in the plane. It repeats 12 Å of Al₀.₂₅Ga₀.₇₅N and 11 Å of amorphous Si₃N₄, with no vacuum. In the plane the Al₀.₂₅Ga₀.₇₅N has r²SCAN's lattice constant of GaN (a = 3.184 Å). About a quarter of each plane's cations are Al, at random, but its band edges are an ordered alloy's. The film is one small network of about 3.0 g/cm³, which stands in for the glass. 10% of its atoms are H, which its band edges and permittivity leave out. Interface 1 has ten Ga–N and three Al–N bonds to the film. Interface 2 has seven N–Si bonds to the film, with three threefold N atoms left unbonded to it. Both faces' bonding was chosen by counting electrons, to fill every bond and to offset the crystal's polarisation. In r²SCAN the highest filled level, which lies mostly on N in the film, is 0.5 eV over the channel's valence edge. The cell has one twofold N atom, five fourfold N atoms and one fivefold Si atom. The cell has the bonds of a model of Si₃N₄ on the polar faces of GaN. That is one of 48 networks that were annealed by switching bonds under a model of springs, with 21 H atoms on chosen sorts of site. The learned potential PET-MAD relaxed the lowest, and r²SCAN chose among eight for a low energy, a clean gap, a small field in the channel and a usual density. The cell was aged until 47 anneals and pushes with PET-MAD proposed nothing that r²SCAN put 0.01 eV lower. r²SCAN then relaxed its atoms and its period. A real interface has many local structures, and this is only one.", "method": "Plane-wave PAW DFT in our DFT code, with waves that fade out about a cutoff of 510 eV and end at 561, the one k-point (¼, ¼, ¼) and 0.01 eV of Gaussian smearing. A model of springs sketched routes for this step, with its possible partners and the sides from which they meet. PET-MAD and another learned potential followed those, and proposed 2 routes. The meta-GGA r²SCAN took a single point at each one's top, and relaxed the ends of the lowest 1, with all atoms free in a fixed lattice. It ran a climbing-image nudged elastic band of five inner images on 1 of them. The screened hybrid HSE06 then relaxed that route's ends and band again. The values in the double range-separated hybrid HISS are single points on HSE06's structures. The values in r²SCAN+rVV10 and the GGA RPBE are single points on r²SCAN's structures. The periodic images of each stage's fitted dipole are removed by this study's own model of layered dielectrics. Every functional's start, top and end were solved with a search for lower electronic states. This is one step at one site of one model, and another mechanism can be lower. The energies have no vibrations, tunnelling or temperature.", "known_errors": "Against 10 measured activation energies of H₂'s reaction with dangling bonds and of the H's loss, with zero-point terms, HSE06 was 0.35 eV off on average (16% of their size). That missed our marks, but beat predicting no change between like cases. The others' mean misses were: HISS 0.36 eV (17%), r²SCAN 0.39 eV (18%). At the Si and Ge of a channel, its barriers counted from H₂ in the gas were on average 0.33 eV too low (21%), and its energies to free an H atom 0.48 eV too high (18%). Some of the measured barriers count from H₂ dissolved in the oxide, which could move that first error by 0.1 eV (6%) either way. Those are all in Si, SiGe, SiC or SiO₂, and no other material's, passivant's or step's energy was checked. In 162 cases drawn at random, a wider search from another seed found a top over 0.1 eV lower in r²SCAN for 11, by up to 1.05 eV (65% of its barrier). In 124 cases, VASP's r²SCAN barrier on the same structures differed by 0.01 eV on average (0.9%).", "conventions": "The reaction energy is the end's less the start's. Each is this route's own local minimum, with the reactants or the products side by side, and their lowest form can lie well under it. Atoms keep their numbers in the clean stack, but for added ones and the site's own H, which follow those, and z runs across the layers. Each near atom is given in one periodic image, so a bond may cross the cell's edge. An IAO charge is an atom's charge in our DFT code's intrinsic atomic orbitals.", "bonds_in_HSE06": {"broken": ["N169–H293", "H294–H295"], "formed": ["N169–H294", "H293–H295"]}, "barrier_eV": {"HSE06": 1.81, "HISS": 2.06, "r²SCAN": 1.83, "r²SCAN+rVV10": 1.82, "RPBE": 1.62}, "reverse_barrier_eV": {"HSE06": 1.81, "HISS": 2.06, "r²SCAN": 1.83, "r²SCAN+rVV10": 1.82, "RPBE": 1.61}, "reaction_energy_eV": {"HSE06": 0.0, "HISS": 0.0, "r²SCAN": 0.0, "r²SCAN+rVV10": 0.0, "RPBE": 0.0}, "eV over the neutral passivated site alone and H₂ in the gas": {"start": {"HSE06": 0.51, "HISS": 0.43, "r²SCAN": 0.46, "r²SCAN+rVV10": 0.34, "RPBE": 0.84}, "top": {"HSE06": 2.32, "HISS": 2.5, "r²SCAN": 2.29, "r²SCAN+rVV10": 2.16, "RPBE": 2.45}, "end": {"HSE06": 0.51, "HISS": 0.43, "r²SCAN": 0.46, "r²SCAN+rVV10": 0.34, "RPBE": 0.84}}, "agreement_of_the_functionals": {"spread_of_the_barrier": "0.44 eV, or 24% of HSE06's barrier", "all_give_the_reaction_energy_one_sign": true}, "paths": {"HSE06": {"distance_along_it_angstrom": [0.0, 1.15, 2.96, 4.67, 6.64, 8.03, 9.75], "uncorrected_energy_eV": [0.0, 0.03, 1.49, 1.83, 0.4, 0.09, 0.0], "lengths_angstrom": {"N169–H293": [1.01, 1.01, 1.03, 1.22, 2.27, 2.12, 2.66], "N169–H294": [2.66, 2.11, 1.04, 1.02, 1.01, 1.01, 1.01], "H293–H295": [2.11, 2.44, 2.57, 1.07, 0.74, 0.74, 0.74], "H294–H295": [0.74, 0.74, 1.62, 2.27, 1.99, 2.49, 2.11]}}, "r²SCAN": {"distance_along_it_angstrom": [0.0, 1.06, 3.04, 4.8, 6.87, 8.02, 9.67], "uncorrected_energy_eV": [0.0, 0.0, 1.6, 1.84, 0.37, 0.11, 0.0], "lengths_angstrom": {"N169–H293": [1.01, 1.01, 1.03, 1.21, 2.31, 2.31, 2.65], "N169–H294": [2.65, 2.18, 1.09, 1.03, 1.01, 1.01, 1.01], "H293–H295": [2.12, 2.42, 2.47, 1.09, 0.74, 0.74, 0.74], "H294–H295": [0.74, 0.74, 1.37, 2.27, 1.94, 2.3, 2.12]}}}, "hydrogen's_vibrations_in_r²SCAN": {"moving_atoms_with_all_others_held": ["H293", "H294", "H295"], "harmonic_modes_per_cm": {"start": [258, 315, 428, 555, 699, 755, 1042, 3429, 4393], "top": ["657i", 739, 949, 1040, 1153, 1373, 1674, 1786, 3219], "end": [258, 312, 418, 545, 697, 755, 1042, 3430, 4399]}, "zero_point_energy_to_add_eV": {"barrier": {"H": 0.004, "D": 0.003}, "reverse_barrier": {"H": 0.005, "D": 0.003}, "reaction_energy": {"H": -0.001, "D": -0.001}}}, "rates": {"about": "Estimates as (kT/h) exp(−barrier/kT), with any zero-point term above, and with no entropy or tunnelling. They are for atoms that already lie as at that end, so the supply of a reactant isn't in them. A barrier under 0.15 eV has none, nor has a path with no top between its ends, or an end that is held or that lies over a dip. The isotope ratio is from the harmonic partition functions of the modes above. An error of 0.1 eV is a factor of 18 at 125 °C, and of 6 at 400 °C.", "forward at 125 °C": {"log10_per_second": {"HSE06": -10.0, "HISS": -13.2, "r²SCAN": -10.3, "r²SCAN+rVV10": -10.2, "RPBE": -7.6}, "spread_in_decades": 5.6, "rate_over_that_with_D_for_every_moving_H": 1.9}, "forward at 400 °C": {"log10_per_second": {"HSE06": -0.4, "HISS": -2.3, "r²SCAN": -0.6, "r²SCAN+rVV10": -0.5, "RPBE": 1.0}, "spread_in_decades": 3.3, "rate_over_that_with_D_for_every_moving_H": 2.0}, "reverse at 125 °C": {"log10_per_second": {"HSE06": -10.1, "HISS": -13.2, "r²SCAN": -10.3, "r²SCAN+rVV10": -10.2, "RPBE": -7.5}, "spread_in_decades": 5.7, "rate_over_that_with_D_for_every_moving_H": 1.9}, "reverse at 400 °C": {"log10_per_second": {"HSE06": -0.4, "HISS": -2.3, "r²SCAN": -0.6, "r²SCAN+rVV10": -0.5, "RPBE": 1.1}, "spread_in_decades": 3.4, "rate_over_that_with_D_for_every_moving_H": 2.0}}, "electrons_in_HSE06": {"gap of Al₀.₂₅Ga₀.₇₅N, eV": 3.72, "start": {"iao_charges": {"H293": 0.3, "H294": -0.01, "H295": -0.01, "N169": -1.04}}, "top": {"iao_charges": {"H293": 0.26, "H294": 0.32, "H295": -0.25, "N169": -0.88}}, "end": {"iao_charges": {"H293": -0.01, "H294": 0.3, "H295": -0.01, "N169": -1.04}}}, "ends_in_HSE06": {"start": [{"atom": "H293", "bonds_angstrom": {"N169": 1.008}}, {"atom": "H294", "bonds_angstrom": {"H295": 0.742}}, {"atom": "H295", "bonds_angstrom": {"H294": 0.742}}, {"atom": "N169", "bonds_angstrom": {"H293": 1.008, "Si208": 1.677, "Si199": 1.689}, "bond_angles_degrees": [112.7, 112.9, 119.3]}], "end": [{"atom": "H293", "bonds_angstrom": {"H295": 0.742}}, {"atom": "H294", "bonds_angstrom": {"N169": 1.008}}, {"atom": "H295", "bonds_angstrom": {"H293": 0.742}}, {"atom": "N169", "bonds_angstrom": {"H294": 1.008, "Si208": 1.677, "Si199": 1.689}, "bond_angles_degrees": [112.7, 112.9, 119.3]}]}, "near_atoms_in_HSE06_angstrom": {"start": {"H295": [-0.31, -1.27, -0.6], "H293": [1.5, -0.2, -0.77], "H166": [-0.84, 0.79, 0.79], "N169": [1.67, -0.98, -1.39], "H294": [-0.87, -0.78, -0.62], "N287": [1.77, 1.11, 0.99], "N262": [0.83, 2.53, -1.24], "Si225": [2.17, 2.26, -0.2], "N236": [-2.98, -0.48, -1.01], "H178": [-1.25, -3.27, -0.01], "Si208": [1.56, -0.76, -3.05], "N243": [0.47, 0.43, -3.46], "N177": [-1.99, -2.98, 0.64], "N264": [3.45, -1.12, 0.52], "Si199": [3.03, -1.88, -0.93], "Si191": [-3.13, -1.98, -0.11], "H158": [-1.09, -1.92, -3.0], "N275": [3.46, 1.47, -1.09], "N280": [2.49, -3.49, -1.19], "N266": [1.33, -2.38, -3.57], "Si231": [1.23, -3.6, -2.39], "N151": [3.2, -0.13, -3.52], "H152": [3.86, -0.79, -3.09]}, "top, those over 0.1 Å from the start": {"H295": [0.0, 0.0, 0.0], "H293": [0.85, -0.31, -0.58], "H166": [-1.14, 1.14, 1.14], "N169": [1.46, -1.05, -1.33], "H294": [0.73, -1.77, -1.21]}, "end, those over 0.1 Å from the start": {"H293": [-0.87, -0.78, -0.62], "H294": [1.5, -0.2, -0.77]}}, "run_times": ["r²SCAN relaxation in our DFT code (292 atoms): 58 s on 16 vCPUs (AMD EPYC).", "r²SCAN single point with a search for lower states in our DFT code, 4 runs (292 to 294 atoms): 103 to 210 s each on 16 vCPUs (AMD EPYC, Intel Xeon).", "sketches of the reaction's routes from a model of springs: 5 s on 2 vCPUs (AMD EPYC).", "searches for saddles and their ends with a learned potential, and not DFT (294 atoms): 33 s on one shared H100.", "r²SCAN single point in our DFT code, 2 runs (294 atoms): 67 to 102 s each on 16 vCPUs (AMD EPYC, Intel Xeon 6975P-C).", "r²SCAN relaxation of a reaction's end in our DFT code, 4 runs (294 atoms): 113 to 257 s each on 16 vCPUs (Intel Xeon).", "search of the reaction's routes with the learned potential PET-MAD (294 atoms): 1,012 s on 16 vCPUs (Intel Xeon).", "r²SCAN elastic band in our DFT code (294 atoms): 2,293 s on 16 vCPUs (Intel Xeon).", "HSE06 relaxation in our DFT code (292 atoms): 342 s on 16 vCPUs (AMD EPYC).", "HSE06 single point with a search for lower states in our DFT code (292 atoms): 37 s on one H200.", "HSE06 relaxation of a reaction's end in our DFT code, 2 runs (294 atoms): 320 to 420 s each on 16 vCPUs (AMD EPYC, Intel Xeon).", "HSE06 elastic band in our DFT code (294 atoms): 4,100 s on 32 vCPUs (Intel Xeon).", "HSE06 single point with a search for lower states in our DFT code, 3 runs (294 atoms): 35 to 36 s each on one H100.", "HISS single point with a search for lower states in our DFT code, 3 runs (294 atoms): 50 to 51 s each on one H100.", "HISS single point with a search for lower states in our DFT code (292 atoms): 59 s on one H200.", "RPBE single point with a search for lower states in our DFT code, 4 runs (292 to 294 atoms): 73 to 124 s each on 16 vCPUs (AMD EPYC, Intel Xeon).", "r²SCAN+rVV10 single point with a search for lower states in our DFT code, 4 runs (292 to 294 atoms): 119 to 299 s each on 16 vCPUs (AMD EPYC, AMD EPYC 9755, Intel Xeon).", "r²SCAN displacements of hydrogen in our DFT code, 3 runs (294 atoms): 721 to 1,101 s each on 16 vCPUs (Intel Xeon)."]}